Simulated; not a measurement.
{"series": "Capture at the (0/-1) level of F_O in α-Al₂O₃, alone and with a neighbouring defect", "what_changes": "the neighbour", "about": "These values are gathered from the members' own records, and the series may have further members that aren't given here. A pair of members is compared in the methods that have both. The methods disagree on it if two put it in opposite orders, each by more than any stated margin, and it's otherwise too close to tell if one is within that margin. Signs are counted likewise. A percentage is null where the mean size is within the margin. Agreement between methods doesn't show that they're right.", "quantities": [{"quantity": "the level above the valence band, in eV", "methods_and_checks": ["DFT, in supercells of 120 to 224 sites, with the screened hybrid HSE06, r²SCAN with 1/ε∞ of exact exchange (DD-r²SCAN), the middle-range hybrid HISS and plain r²SCAN. Each has its own band edges and its own curves, along the line between the two charges' minima. A small v is a vacancy. HSE06's levels passed their lab check, missing 55 measured ones, mostly in Si, Ge and GaN, by 0.13 eV on average (10% of the gap), while HISS's and r²SCAN's failed it. HSE06's differences within a host missed by 0.14 eV, nearly their own mean size, its only three in oxides were about 0.4 eV too shallow, and no gate oxide or silicon nitride was checked."], "members": [{"member": "F_O", "note": "0 is never the stable charge. Its own record has further notes. In F_O(-1), F has left its site.", "HSE06": 6.99, "DD-r²SCAN": 8.31, "HISS": 7.81, "r²SCAN": 6.29}, {"member": "F_O–v_Al", "note": "Its own record has further notes.", "HSE06": 1.55, "DD-r²SCAN": 2.64, "HISS": 2.1, "r²SCAN": 0.85}, {"member": "F_O–v_O", "HSE06": 7.05, "DD-r²SCAN": 8.34, "HISS": 7.86, "r²SCAN": 6.39}, {"member": "F_O–O_i", "note": "0 is never the stable charge if another defect of the same atoms counts at -1. Its own record has further notes. In F_O–O_i(0), F has left its site. In F_O–O_i(-1), F has left its site.", "HSE06": 2.05, "DD-r²SCAN": 3.14, "HISS": 2.58, "r²SCAN": 1.34}, {"member": "Cl_O–F_O", "note": "-1 is never the stable charge. Its own record has further notes. In Cl_O–F_O(0), F has left its site. In Cl_O–F_O(-1), F has left its site.", "HSE06": 7.78, "DD-r²SCAN": 8.92, "HISS": 8.55, "r²SCAN": 6.94}, {"member": "F_O–Ga_Al", "note": "0 is never the stable charge.", "HSE06": 6.29, "DD-r²SCAN": 7.55, "HISS": 7.05, "r²SCAN": 5.54}, {"member": "F_O–Ge_Al", "note": "-1 is never the stable charge.", "HSE06": 7.52, "DD-r²SCAN": 8.55, "HISS": 8.19, "r²SCAN": 6.7}, {"member": "F_O–La_Al", "note": "0 is never the stable charge. Its own record has further notes. In F_O–La_Al(0), F has left its site. In F_O–La_Al(-1), F has left its site.", "HSE06": 6.58, "DD-r²SCAN": 7.87, "HISS": 7.4, "r²SCAN": 5.9}], "agreement": {"margin": 0.03, "all methods": {"on_each_member's_sign": {"agree": 8, "disagree": 0}, "on_each_pair's_order": {"agree": 27, "disagree": 0, "too_close_to_tell": 1}}, "DD-r²SCAN against HSE06": {"on_each_member's_sign": {"agree": 8, "disagree": 0}, "on_each_pair's_order": {"agree": 27, "disagree": 0, "too_close_to_tell": 1}, "mean_difference": 1.19, "mean_absolute_difference_as_percent_of_the_mean_size": 20.8, "mean_absolute_difference_in_changes_between_members_as_percent_of_their_mean_size": 5.1}, "HISS against HSE06": {"on_each_member's_sign": {"agree": 8, "disagree": 0}, "on_each_pair's_order": {"agree": 28, "disagree": 0}, "mean_difference": 0.716, "mean_absolute_difference_as_percent_of_the_mean_size": 12.5, "mean_absolute_difference_in_changes_between_members_as_percent_of_their_mean_size": 5.2}, "r²SCAN against HSE06": {"on_each_member's_sign": {"agree": 8, "disagree": 0}, "on_each_pair's_order": {"agree": 28, "disagree": 0}, "mean_difference": -0.732, "mean_absolute_difference_as_percent_of_the_mean_size": 12.8, "mean_absolute_difference_in_changes_between_members_as_percent_of_their_mean_size": 2.9}}}, {"quantity": "the mean of the two charges' relaxation energies, in eV", "methods_and_checks": ["DFT, in supercells of 120 to 224 sites, with the screened hybrid HSE06, r²SCAN with 1/ε∞ of exact exchange (DD-r²SCAN), the middle-range hybrid HISS and plain r²SCAN. Each has its own band edges and its own curves, along the line between the two charges' minima. A small v is a vacancy. These missed their lab check: 20 in HSE06, mostly in GaN, were too large by 0.17 eV on average (53% of their mean), as an offset and not a factor, though changes within a host were good to 28%."], "members": [{"member": "F_O", "note": "0 is never the stable charge. Its own record has further notes. In F_O(-1), F has left its site. HSE06's and r²SCAN's rest on an extended curve.", "HSE06": 2.24, "HISS": 2.51, "r²SCAN": 2.24}, {"member": "F_O–v_Al", "note": "Its own record has further notes.", "HSE06": 1.21, "DD-r²SCAN": 1.64, "HISS": 1.64, "r²SCAN": 0.73}, {"member": "F_O–v_O", "HSE06": 1.32, "DD-r²SCAN": 1.41, "HISS": 1.41, "r²SCAN": 1.3}, {"member": "F_O–O_i", "note": "0 is never the stable charge if another defect of the same atoms counts at -1. Its own record has further notes. In F_O–O_i(0), F has left its site. In F_O–O_i(-1), F has left its site. r²SCAN's rests on an extended curve.", "HSE06": 2.36, "DD-r²SCAN": 2.69, "HISS": 2.66}, {"member": "Cl_O–F_O", "note": "-1 is never the stable charge. Its own record has further notes. In Cl_O–F_O(0), F has left its site. In Cl_O–F_O(-1), F has left its site. HSE06's and r²SCAN's rest on an extended curve.", "HSE06": 1.41, "DD-r²SCAN": 1.5, "HISS": 1.51, "r²SCAN": 1.38}, {"member": "F_O–Ga_Al", "note": "0 is never the stable charge.", "HSE06": 1.71, "DD-r²SCAN": 1.84, "HISS": 1.87, "r²SCAN": 1.65}, {"member": "F_O–Ge_Al", "note": "-1 is never the stable charge. HSE06's, DD-r²SCAN's, HISS's and r²SCAN's rest on an extended curve.", "HSE06": 1.95, "DD-r²SCAN": 2.15, "HISS": 2.13, "r²SCAN": 1.9}, {"member": "F_O–La_Al", "note": "0 is never the stable charge. Its own record has further notes. In F_O–La_Al(0), F has left its site. In F_O–La_Al(-1), F has left its site.", "HSE06": 1.9, "DD-r²SCAN": 2.01, "HISS": 2.05, "r²SCAN": 1.84}]}, {"quantity": "the classical barrier to capturing an electron, in eV, where the level is in the gap and the curves give one under 2.5", "methods_and_checks": ["DFT, in supercells of 120 to 224 sites, with the screened hybrid HSE06, r²SCAN with 1/ε∞ of exact exchange (DD-r²SCAN), the middle-range hybrid HISS and plain r²SCAN. Each has its own band edges and its own curves, along the line between the two charges' minima. A small v is a vacancy. These missed their lab check: half of 16 in HSE06 were 0.12 to 2.3 eV where the measured activation energy is under 0.09, so a high one doesn't show that the real capture is slow."], "members": [{"member": "F_O", "note": "0 is never the stable charge. Its own record has further notes. In F_O(-1), F has left its site. r²SCAN's rests on an extended curve.", "DD-r²SCAN": 0.02}, {"member": "F_O–v_Al", "note": "Its own record has further notes. HSE06's is over 2.5. In HSE06 the carrier moves to other atoms on the way to the conduction band, and the curves follow it."}, {"member": "F_O–v_O", "HSE06": 0.01, "DD-r²SCAN": 0.03, "HISS": 0.01, "r²SCAN": 0.06}, {"member": "F_O–O_i", "note": "0 is never the stable charge if another defect of the same atoms counts at -1. Its own record has further notes. In F_O–O_i(0), F has left its site. In F_O–O_i(-1), F has left its site."}, {"member": "Cl_O–F_O", "note": "-1 is never the stable charge. Its own record has further notes. In Cl_O–F_O(0), F has left its site. In Cl_O–F_O(-1), F has left its site.", "DD-r²SCAN": 0.01, "HISS": 0.06}, {"member": "F_O–Ga_Al", "note": "0 is never the stable charge. HSE06's rests on an extended curve.", "HSE06": 0.0, "HISS": 0.05, "r²SCAN": 0.0}, {"member": "F_O–Ge_Al", "note": "-1 is never the stable charge. HSE06's, DD-r²SCAN's and r²SCAN's rest on an extended curve.", "DD-r²SCAN": 0.06}, {"member": "F_O–La_Al", "note": "0 is never the stable charge. Its own record has further notes. In F_O–La_Al(0), F has left its site. In F_O–La_Al(-1), F has left its site.", "HSE06": 0.01, "DD-r²SCAN": 0.04, "HISS": 0.0, "r²SCAN": 0.04}]}, {"quantity": "the classical barrier to capturing a hole, in eV, where the level is in the gap and the curves give one under 2.5", "methods_and_checks": ["DFT, in supercells of 120 to 224 sites, with the screened hybrid HSE06, r²SCAN with 1/ε∞ of exact exchange (DD-r²SCAN), the middle-range hybrid HISS and plain r²SCAN. Each has its own band edges and its own curves, along the line between the two charges' minima. A small v is a vacancy. These missed their lab check: half of 16 in HSE06 were 0.12 to 2.3 eV where the measured activation energy is under 0.09, so a high one doesn't show that the real capture is slow."], "members": [{"member": "F_O", "note": "0 is never the stable charge. Its own record has further notes. In F_O(-1), F has left its site. HSE06's is over 2.5."}, {"member": "F_O–v_Al", "note": "Its own record has further notes. HSE06's, DD-r²SCAN's, HISS's and r²SCAN's rest on an extended curve.", "HSE06": 0.03, "HISS": 0.05, "r²SCAN": 0.01}, {"member": "F_O–v_O", "note": "HSE06's is over 2.5."}, {"member": "F_O–O_i", "note": "0 is never the stable charge if another defect of the same atoms counts at -1. Its own record has further notes. In F_O–O_i(0), F has left its site. In F_O–O_i(-1), F has left its site. HSE06's and r²SCAN's rest on an extended curve. In HISS the carrier moves to other atoms on the way to the valence band, and the curves follow it.", "HSE06": 0.02, "HISS": 0.03, "r²SCAN": 0.04}, {"member": "Cl_O–F_O", "note": "-1 is never the stable charge. Its own record has further notes. In Cl_O–F_O(0), F has left its site. In Cl_O–F_O(-1), F has left its site. HSE06's is over 2.5."}, {"member": "F_O–Ga_Al", "note": "0 is never the stable charge. HSE06's is over 2.5."}, {"member": "F_O–Ge_Al", "note": "-1 is never the stable charge. HSE06's is over 2.5."}, {"member": "F_O–La_Al", "note": "0 is never the stable charge. Its own record has further notes. In F_O–La_Al(0), F has left its site. In F_O–La_Al(-1), F has left its site. HSE06's is over 2.5."}]}]}